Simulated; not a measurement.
{"formula": "Rh2In3", "space_group": "P-3m1", "property": "optical response and colour of a metal", "method": {"name": "r²SCAN", "program": "dft", "known_error": "In our tests on 21 metals, its reflectance near 633 nm missed the measured one by 4 percentage points in the median, but by 19 to 28 in copper, TiN and AuAl₂, and in an earlier test by 38 in VN."}, "notes": ["The spectrum is that of independent particles, without local fields or spin–orbit coupling. The free electrons' damping isn't calculated, but taken as 0.1 eV. The transitions between bands are smeared by 0.1 eV, and their lifetimes, which would smooth peaks and dips, are left out.", "A reflectance is a flat surface's at normal incidence, and the colour is that of its mirror reflection in daylight. They and ε are means over polarisations. The film is free-standing and has that mean ε, and the sunlight is AM1.5G. The sphere is far smaller than the wavelength, and a value for a range is a mean over photon energy.", "The lowest plasmon is taken as the first energy at which ε₁ rises through zero with an ε₂ under 2, or under 5 if that zero is sharp. The strongest peak of energy loss can lie far higher. Over 8 eV ε₁ often grazes zero, so the plasmon can be many eV wide, and another zero could have counted. Its energy hasn't been tested against measurement."], "structure": {"cell": {"a": 4.487, "c": 5.496}, "sites": [["Rh", "2d", "1/3", "2/3", 0.1499], ["In", "1a", 0, 0, 0], ["In", "2d", "1/3", "2/3", 0.6465]], "relaxed_in": "r²SCAN", "starting_structure": "a calculated one from the Alexandria database"}, "values": {"unscreened_plasma_energy_of_free_electrons_eV": 5.6, "least_unscreened_plasma_energy_over_polarisations_eV": 5.13, "polarisation_of_plasmon_and_onset": "across c", "lowest_plasmon_eV": 12.25, "interband_onset_eV": null, "reflectance_percent": {"450 nm": 39, "550 nm": 49, "633 nm": 58, "650 nm": 59}, "permittivity_at_633_nm": {"ε1": -6.1, "ε2": 13}, "interband_ε2": {"0.5 eV": 52, "0.75 eV": 24, "1 eV": 9.7, "1.25 eV": 11, "1.5 eV": 15, "2 eV": 12, "3 eV": 8.1, "5 eV": 8.5}, "plasmonic_quality_−ε1/ε2_at_633_nm": 0.47, "colour_CIELAB": {"L*": 76, "a*": 6, "b*": 12, "C*": 13}, "sunlight_absorbed_by_an_opaque_piece_percent": 41, "daylight_through_a_10_nm_film_percent": 41, "width_of_hyperbolic_range_eV": 0.0, "absorption_of_a_small_sphere_in_water_um2_per_um3": {"400 to 700 nm": 24, "700 to 1350 nm": 7.6}, "mean_interband_ε2_from_800_to_2500_nm": 19}, "ground_state": {"method": "r²SCAN", "program": "dft", "energy_above_hull_meV_per_atom": 19, "magnetic_order": "none"}, "notes_on_the_results": {"notes": ["The free electrons' plasma energy is 5.60 eV (5.8 across c and 5.1 along c). The plasmon is given for light polarised across c, where the crystal conducts best. That polarisation's ε₁ first rises through zero at 2.68 eV, but with an ε₂ of 8.0 that is too damped to count as a plasmon. The lowest zero that is sharp, or has little loss, is the plasmon at 12.25 eV.", "Up to 8 eV, the mean ε₂ of the transitions between bands has local peaks of 18 at 1.7 eV and 9.9 at 5.4 eV. For light polarised across c, the ε₂ of the transitions between bands is already over 1 at 0.3 eV, the lowest energy that is looked at, so no onset is given. A clear window, in which it stays under 1 just above the plasmon, is looked for only where the plasmon lies under 5 eV.", "At 633 nm, depending on the polarisation, it reflects 60% across c and 55% along c, a contrast of 5 points.", "Between 0.5 and 5 eV, a small sphere of it in water absorbs with its most prominent peak at 4.32 eV, where its cross-section for each volume is 49 μm² per μm³ and ε is 0.78 + 6.5i for the polarisation that absorbs most. The sphere's plasmon needs ε₁ near −3.5 and a small ε₂.", "From 2.34 eV to 2.67 eV, ε₁ is negative for one polarisation and positive for another, and that is the widest of several such stretches. But to count as hyperbolic it has to be larger in size than ε₂ in both, and no such range is 0.05 eV wide. Within that stretch it comes nearest at 2.44 eV, where ε is −1.7 + 8.0i across c and 1.8 + 8.8i along c."]}, "run_times": {"this_property": ["r²SCAN single point with independent-particle optics (5 atoms, 800 k-points, 39 empty bands): 17 min on 4 vCPUs (AMD EPYC)."]}}